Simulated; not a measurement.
{"formula": "La2NiN3", "space_group": "Immm", "property": "electric field gradients and quadrupole couplings", "method": {"name": "r²SCAN", "program": "our DFT code", "known_error": "In our tests on 74 crystals, none a known magnet or with a U, 83 quadrupole couplings lay typically 10% from the measured ones, but small ones can be far off, and in four salts with nearly degenerate d orbitals Fe's Mössbauer splittings were mostly 1.6 to 3 times too large."}, "notes": ["The gradients are for atoms at rest. Vzz is the tensor's principal value of largest size. A coupling is the size of eQVzz/h, for the isotope's tabulated quadrupole moment Q (Stone, IAEA, INDC(NDS)-0833, 2021). A site's number counts its element's sites in the structure's order.", "The gradient at Ni is less sure than the known error says. In our repeats of gradients over 0.3 × 10²¹ V/m² that passed our other checks, our DFT code's and VASP's sizes differed by over a quarter at 17 of 48 sites of Ni and 12 of 44 of Ir, against 4% of all others.", "The gradients are those of the magnetic state, whose order, uneven filling of the orbitals or slight distortion can give a site a gradient or an asymmetry that the structure's symmetry forbids. Where it makes a site's atoms differ, the largest is given. An NQR line leaves out the hyperfine field of that order, which would split it.", "The remaining notes are on the crystal's structure and ground state.", "r²SCAN can give a metal moments that are too large, or that the real one lacks, and can choose the wrong order."], "caution": "Some of these results are doubtful; see the notes after them.", "values": {"sites": {"La": {"Vzz_1e21_V_per_m2": -8.65, "asymmetry": 0.57, "isotope": "139La", "quadrupole_coupling_size_MHz": 43.1, "highest_NQR_line_MHz": 8.93}, "Ni": {"Vzz_1e21_V_per_m2": -9.16, "asymmetry": 0.59, "isotope": "61Ni", "quadrupole_coupling_size_MHz": 35.9, "highest_NQR_line_MHz": 18.9}, "N1": {"Vzz_1e21_V_per_m2": 2.42, "asymmetry": 0.76, "Vzz_axis": "along b (towards a neighbouring Ni)", "isotope": "14N", "quadrupole_coupling_size_MHz": 1.2, "highest_NQR_line_MHz": 1.12}, "N2": {"Vzz_1e21_V_per_m2": 5.11, "asymmetry": 0.13, "Vzz_axis": "along c (towards a neighbouring Ni)", "isotope": "14N", "quadrupole_coupling_size_MHz": 2.53, "highest_NQR_line_MHz": 1.97}}}, "structure": {"cell": {"a": 3.722, "b": 3.737, "c": 12.699}, "sites": [["La", "4i", 0, 0, 0.3523], ["Ni", "2a", 0, 0, 0], ["N", "2d", 0.5, 0, 0.5], ["N", "4i", 0, 0, 0.1591]], "relaxed_in": "r²SCAN", "starting_structure": "a calculated one, made by putting other elements into a structure from the Materials Project or the Crystallography Open Database and relaxing it with the learned potential PET-OMat"}, "ground_state": {"method": "r²SCAN", "program": "our DFT code", "energy_above_hull_meV_per_atom": 23, "magnetic_order": "ferromagnetic"}, "notes_on_the_results": {"notes": ["By Löwdin's projections, N1's p orbital along the axis of Vzz holds 1.35 electrons, and the two across it 1.38 each on average; N2's p orbital along the axis of Vzz holds 1.25 electrons, and the two across it 1.44 each on average. These counts move charge from anions to cations, so they compare only between sites with like neighbours, and to about 0.03 electron. In our tests an imbalance of under 0.2 electron followed the gradient poorly.", "At La and Ni, a coarser mesh of k-points may change the gradient by up to a quarter, or by 0.04 × 10²¹ V/m² where it is small."]}, "run_times": {"this_property": ["Our DFT code, r²SCAN single point with electric field gradients, 2 runs (6 atoms, spin-polarised): 35 s (2,304 k-points) and 61 s (4,608 k-points) on 16 vCPUs (AMD EPYC).", "Our DFT code, r²SCAN single point (6 atoms, 1,024 k-points, spin-polarised): 71 s on 4 vCPUs (AMD EPYC).", "Together these used 30 vCPU-minutes."]}}